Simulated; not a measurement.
{"formula": "HfRuIrGa", "space_group": "F-43m", "property": "surface energy and work function", "of": {"face": "(1 0 0)", "termination": "half a plane of RuIr, with HfGa at 1.56 Å beneath it as cut"}, "method": {"name": "r²SCAN on a slab", "program": "dft", "known_error": "In our r²SCAN tests, work functions were 0.2 eV too low on average and up to 0.7 (37 faces of 16 crystals), and five elements' mean surface energies within 21% of measurement; compounds' are untested."}, "notes": ["The surface stress is rough: in our test on one face of a metal, it went from 0.8 to 1.9 N/m with the mesh and the thickness.", "The cut leaves half of one plane on each side, and a face that ends in a whole plane can have very different values.", "The cut breaks 20.5 Ru–Ir (3.13 Å), 10.2 Hf–Ga (3.13 Å), 10.2 Hf–Ir (2.71 Å), 10.2 Hf–Ru (2.71 Å), 10.2 Ir–Ga (2.71 Å) and 10.2 Ru–Ga (2.71 Å) bonds per nm², for the two new faces together.", "The slab is bare and stoichiometric. A learned potential (PET-OMat) chose its cut and starting positions, from which r²SCAN relaxed it. A reconstruction may have been missed, and no other thickness was tried.", "The values leave out spin–orbit coupling."], "values": {"surface_energy_J_per_m2": 2.69, "work_function_eV": 3.72, "tensile_surface_stress_averaged_over_directions_N_per_m": 3.0, "outer_atoms_move_out_from_slab_middle_A": {"Ru": -0.26, "Ir": -0.28}}, "structure": {"cell": {"a": 6.254}, "sites": [["Hf", "4a", 0, 0, 0], ["Ru", "4c", 0.25, 0.25, 0.25], ["Ir", "4d", 0.75, 0.75, 0.75], ["Ga", "4b", 0.5, 0.5, 0.5]], "relaxed_in": "r²SCAN", "starting_structure": "a calculated one from the Open Quantum Materials Database", "slab": {"atoms": 40, "thickness_A": 15.6, "surface_cell": {"a": 6.25, "b": 6.25, "gamma": 90.0}}}, "ground_state": {"method": "r²SCAN", "program": "dft", "energy_above_hull_meV_per_atom": 0, "magnetic_order": "none"}, "notes_on_the_results": {"notes": ["Another cut of this face gives 2.9 J/m², as the mean of its two sides."]}, "run_times": {"this_property": ["The learned potential PET-OMat, first guess at the structure, which DFT may not use (4 atoms): 12 s on 4 vCPUs (AMD EPYC).", "The learned potential PET-OMat, screening and relaxations of candidate slabs, 3 runs (at most 112 atoms): from 27 s (1 face) to 94 s (8 faces) on 16 vCPUs (AMD EPYC), summing to 2.6 min.", "r²SCAN relaxation in a fixed cell, 5 runs (cell with vacuum): from 22 s (16 atoms, 81 k-points, 5 steps) to 89 s (40 atoms, 36 k-points, 6 steps) on 16 vCPUs (AMD EPYC), summing to 4.8 min.", "r²SCAN single point, 6 runs: from 17 s (16 atoms, 169 k-points, cell with vacuum) to 88 s (40 atoms, 81 k-points, cell with vacuum) on 16 vCPUs (AMD EPYC), summing to 5.5 min.", "r²SCAN single point, 4 runs: from 49 s (4 atoms, 3,042 k-points) to 1.8 min (4 atoms, 3,510 k-points) on 4 vCPUs (AMD EPYC), summing to 5.0 min.", "Together these used 3.8 vCPU-hours.", "These runs were for 5 cuts of its faces together."]}}